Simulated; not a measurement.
{"formula": "Ca3In2P4", "space_group": "Pnnm", "property": "Seebeck coefficient against doping and temperature", "of": {"carriers": "holes"}, "method": {"name": "Boltzmann equation at a constant relaxation time, on r²SCAN's bands with spin–orbit coupling", "program": "The DFT code and BoltzTraP2 26.3.1", "known_error": "In our only tests with gaps over 1 eV in r²SCAN, on three oxides and TiCoSb, whose gaps reach 2.2 eV, it fell short of all 14 measured coefficients, typically by a third. Our checks add no k-points between the lines that a note describes, so a value can occasionally be off by several times what they show, above all where many bands cross near an edge, as in a supercell."}, "notes": ["Each mass is that of one parabolic band with as many holes and the same conductivity or Seebeck coefficient.", "The values without an axis are for grains of all orientations side by side.", "While one sign of carrier conducts, the coefficient depends on how the relaxation time changes with energy, and not on its length. The second set of values has scattering in proportion to the density of states, which in doped crystals missed measurements by more, nearly always falling short, and sometimes had the wrong sign.", "Doping only moves the Fermi level in the static crystal's bands, which is crude at 10²¹ per cm³. Phonon drag and polarons are left out, and whether the crystal can be so doped or so heated isn't calculated.", "The remaining notes are on the crystal's structure and ground state.", "The gap in r²SCAN is typically 20 to 30% too narrow, by our tests."], "caution": "The crystal's structure or ground state is in some doubt; see the notes after the results.", "structure": {"cell": {"a": 6.523, "b": 15.802, "c": 4.188}, "sites": [["Ca", "2a", 0, 0, 0], ["Ca", "4g", 0.2711, 0.1953, 0], ["In", "4g", 0.1374, 0.4116, 0], ["P", "4g", 0.2363, 0.8283, 0], ["P", "4g", 0.2528, 0.569, 0]], "relaxed_in": "r²SCAN", "starting_structure": "a calculated one from the Alexandria database"}, "values": {"net_doping_per_cm3": [1e+18, 1e+19, 1e+20, 1e+21], "seebeck_coefficient_microvolt_per_K": {"300 K": [381, 195, 77, 37], "600 K": [504, 312, 158, 71], "900 K": [587, 398, 224, 100]}, "seebeck_coefficient_with_scattering_by_density_of_states_microvolt_per_K": {"300 K": [321, 136, 7, 21], "600 K": [416, 222, 56, 30], "900 K": [481, 288, 110, 37]}, "seebeck_coefficient_by_axis_microvolt_per_K": {"a": {"300 K": [372, 185, 62, 34], "600 K": [485, 292, 139, 63], "900 K": [570, 376, 203, 87]}, "b": {"300 K": [396, 210, 89, null], "600 K": [515, 321, 155, null], "900 K": [584, 390, 208, null]}, "c": {"300 K": [405, 220, 107, 46], "600 K": [554, 362, 203, 87], "900 K": [627, 452, 270, 121]}}, "conductivity_over_relaxation_time_1e18_per_ohm_m_s": {"300 K": [0.075, 0.7, 4.9, 28], "600 K": [0.055, 0.53, 4.3, 27], "900 K": [0.042, 0.42, 3.7, 26]}, "conductivity_over_relaxation_time_by_axis_1e18_per_ohm_m_s": {"a": {"300 K": [0.15, 1.4, 8.3, 39], "600 K": [0.1, 0.96, 7.0, 37], "900 K": [0.07, 0.68, 5.8, 35]}, "b": {"300 K": [0.038, 0.37, 3.1, null], "600 K": [0.031, 0.31, 2.6, null], "900 K": [0.024, 0.24, 2.1, null]}, "c": {"300 K": [0.033, 0.33, 3.3, 32], "600 K": [0.033, 0.33, 3.2, 32], "900 K": [0.033, 0.32, 3.2, 32]}}, "undoped_seebeck_coefficient_microvolt_per_K": {"600 K": -109, "900 K": -137}, "undoped_seebeck_coefficient_with_scattering_by_density_of_states_microvolt_per_K": {"600 K": 328, "900 K": 94}, "undoped_seebeck_coefficient_by_axis_microvolt_per_K": {"a": {"600 K": 763, "900 K": 490}, "b": {"600 K": 442, "900 K": 281}, "c": {"600 K": -793, "900 K": -539}}, "undoped_conductivity_over_relaxation_time_1e18_per_ohm_m_s": {"600 K": 6.8e-05, "900 K": 0.0052}, "undoped_conductivity_over_relaxation_time_by_axis_1e18_per_ohm_m_s": {"a": {"600 K": 6.9e-05, "900 K": 0.0046}, "b": {"600 K": 2.6e-05, "900 K": 0.0019}, "c": {"600 K": 0.00011, "900 K": 0.0092}}, "undoped_carriers_of_each_sign_per_cm3": {"600 K": 580000000000000.0, "900 K": 5.3e+16}, "fermi_level_below_the_valence_band_top_eV": {"300 K": [-0.05, 0.02, 0.14, 0.36], "600 K": [-0.17, -0.05, 0.1, 0.36], "900 K": [-0.33, -0.15, 0.05, 0.34]}, "conductivity_mass_in_electron_masses": {"300 K": [0.38, 0.4, 0.58, 1.0], "600 K": [0.52, 0.53, 0.66, 1.0], "900 K": [0.67, 0.68, 0.76, 1.1]}, "seebeck_mass_in_electron_masses": {"300 K": [0.42, 0.43, 0.58, 1.2], "600 K": [0.54, 0.56, 0.71, 1.2], "900 K": [0.73, 0.74, 0.84, 1.2]}, "highest_power_factor_over_relaxation_time_1e10_W_per_m_K2_s": {"300 K": 4.4, "600 K": 14, "900 K": 27}, "doping_at_that_power_factor_per_cm3": {"300 K": 4e+20, "600 K": 6e+20, "900 K": 7e+20}, "seebeck_coefficient_at_that_power_factor_microvolt_per_K": {"300 K": 59, "600 K": 92, "900 K": 117}, "with_a_coefficient_of_at_least_100_microvolt_per_K": {"highest_power_factor_over_relaxation_time_1e10_W_per_m_K2_s": {"300 K": 2.9, "600 K": 14}, "doping_at_that_power_factor_per_cm3": {"300 K": 2e+19, "600 K": 4e+20}, "seebeck_coefficient_at_that_power_factor_microvolt_per_K": {"300 K": 136, "600 K": 100}}, "gap_of_these_bands_eV": 1.15}, "ground_state": {"method": "r²SCAN", "program": "dft", "energy_above_hull_meV_per_atom": 0, "magnetic_order": "none"}, "notes_on_the_results": {"notes": ["The bands have a gap of 1.15 eV, against a gap of 1.15 eV without spin–orbit coupling.", "The sums count the calculated bands' states within 1.2 eV of the band edges, with BoltzTraP2's limit on the Fermi function's argument (fd._FD_XMAX) set to 60. For the second set, our script finds the mean squared velocity at each energy in bins of 0.005 meV, on up to eight randomly shifted k-meshes.", "BoltzTraP2 interpolated the bands from 487 k-points that symmetry leaves distinct, and misses further points near the edges by about 1 meV. The crystal's lattice planes lie up to 15.8 Å apart, so each k-point near a band edge was put on a line of 16 across the zone, at right angles to those planes. As a check, the sums were repeated with lines of half as many, and with a Fourier series that is smoother from one line to the next, each time with other random shifts. That changes the given tables of Seebeck coefficients and conductivities by 5% or less, with a coefficient's size taken as at least 86 μV/K and at most 500. Any that it changes by over 5%, or doesn't give, is null, as is an axis's coefficient wherever its conductivity is. So is any mass or power factor that rests on one, or itself changes by over 10%, or whose best doping isn't settled.", "The undoped values hang on the gap, and the coefficient above all on the assumption that electrons and holes have the same relaxation time. At 600 and 900 K the two sets disagree even in its sign, so the bands alone don't settle it. At 600 and 900 K they hold only for a perfect crystal, since a real one's defects can outnumber so few carriers. At 300 K so few carriers cross the gap that they aren't given.", "The highest power factor is sought among the dopings of 10¹⁷ to 10²¹ per cm³ that give the coefficient the carriers' own sign, and leave the Fermi level within 0.5 eV of the gap. At 300 and 600 K its coefficient is under 100 μV/K in size, so the carriers' own conduction of heat would leave a poor thermoelectric.", "The remaining notes are on the crystal's structure and ground state.", "Learned potentials relaxed some other structures of this formula and put them higher, and DFT didn't calculate them, so one may still be lower."]}, "run_times": {"this_property": ["r²SCAN+SOC single point with band energies, 4 runs (18 atoms, 24 k-points): from 17 s (bands at 27 k-points) to 87 s (bands at 85 k-points) on 16 vCPUs, summing to 3.4 min.", "r²SCAN+SOC single point with band energies, 2 runs (18 atoms, 24 k-points): 2.3 min (bands at 166 k-points) and 3.1 min (bands at 167 k-points) on 16 vCPUs (Intel Xeon).", "BoltzTraP2, band interpolation and Boltzmann transport, 3 runs (18 atoms, 14 bands): from 16 s (487 irreducible k-points) to 22 s (270 irreducible k-points) on 4 vCPUs (AMD EPYC), summing to 60 s.", "Together these used 2.4 vCPU-hours."]}}